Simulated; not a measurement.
{"formula": "Ce2Ti2SiO9", "space_group": "C2/m", "property": "relaxed structure and formation energy", "method": {"name": "r²SCAN+U (U = 1 eV on Ce and 1.4 eV on Ti)", "program": "dft", "known_error": "On oxides and halides of Ce and uranium in our tests, it missed measured formation enthalpies by 0.04 eV per atom on average."}, "notes": ["A learned potential took the relaxation's first steps, and DFT finished it. No distortion of lower symmetry was looked for, except any that an order of spins or orbitals brings, so the crystal may be unstable against one.", "The hull is built from a list of measured and predicted phases of these elements, in the same method. Most of those were relaxed by a learned potential and then loosely by DFT, which in a few left the potential's cell as it was.", "The energies of the metals with a U, and of O₂, F₂ and Cl₂, each have a shift that is fitted to measured formation enthalpies.", "A label such as Ce1 counts that element's sites, in the structure's order.", "The formation energy is relative to Ce's fitted energy, Ti's fitted energy, diamond Si and O₂'s fitted energy.", "Our list of phases has no other structure of this formula, so none was compared.", "The electrons with a U may settle in several states, and this is the lowest that a search found in this cell. The moment on Ce is the spin alone, without the orbital moment, which opposes the spin and is usually larger.", "In our tests on UO₂, CeO₂ and CeF₃, the gap in r²SCAN+U was about 1 to 3 eV too narrow (against the measured gaps in Chen and Kaltsoyannis, J. Phys. Chem. C 126, 11426, 2022; Lukens et al., Chemical Science, 2023; and Itoh et al., Journal of Luminescence, 2009).", "r²SCAN+U can choose the wrong magnetic order, or give one to a crystal that really has none."], "caution": "Some of these results are doubtful; see the notes after them.", "structure": {"cell": {"a": 16.933, "b": 5.741, "c": 7.61, "beta": 111.17}, "sites": [["Ce", "4i", 0.1045, 0, 0.6929], ["Ce", "4i", 0.2102, 0, 0.3031], ["Ti", "4g", 0, 0.2422, 0], ["Ti", "4i", 0.4172, 0, 0.549], ["Si", "4i", 0.3371, 0, 0.0205], ["O", "4h", 0, 0.2759, 0.5], ["O", "4i", 0.0236, 0, 0.1796], ["O", "4i", 0.2427, 0, 0.8722], ["O", "4i", 0.3466, 0, 0.2391], ["O", "4i", 0.473, 0, 0.8137], ["O", "8j", 0.1183, 0.2576, 0.0154], ["O", "8j", 0.1614, 0.2586, 0.4816]], "relaxed_in": "r²SCAN+U (U = 1 eV on Ce and 1.4 eV on Ti)", "before_relaxation": {"source": "a calculated one from the Materials Project", "space_group": "C2/m", "cell": {"a": 17.006, "b": 5.793, "c": 7.7, "beta": 111.2}, "sites": [["Ce", "4i", 0.1045, 0, 0.6946], ["Ce", "4i", 0.2119, 0, 0.3148], ["Ti", "4g", 0, 0.2398, 0], ["Ti", "4i", 0.4186, 0, 0.5518], ["Si", "4i", 0.3357, 0, 0.0173], ["O", "4h", 0, 0.272, 0.5], ["O", "4i", 0.0229, 0, 0.1841], ["O", "4i", 0.2411, 0, 0.8635], ["O", "4i", 0.3431, 0, 0.2351], ["O", "4i", 0.4718, 0, 0.8094], ["O", "8j", 0.1197, 0.2553, 0.0158], ["O", "8j", 0.1633, 0.2567, 0.484]]}}, "values": {"formation_energy_eV_per_atom": -3.543, "energy_above_hull_meV_per_atom": 1, "band_gap_eV": 0.54, "gap_is_direct": false, "least_direct_gap_eV": 0.55, "density_g_per_cm3": 5.28, "volume_Å3_per_atom": 12.32, "magnetic_order": "antiferromagnetic", "kind_of_order_is_decided_in_this_method": false, "net_moment_μB_per_formula_unit": 0.0, "dimensions_of_bonding": 3, "is_polar": false, "nearest_neighbours_Å": {"Si–O": 1.59, "Ti–O": 1.88, "Ce–O": 2.24}, "neighbours": {"Ce1": "10 O at 2.24 to 2.98 Å", "Ce2": "8 O (7 at 2.35 to 2.63 and 1 at 2.95 Å) [2 more O at 3.38 Å]", "Ti1": "6 O (2 at 1.89, 2 at 1.97 and 2 at 1.99 Å) [TiO₆ octahedron, angles 84 to 96°]", "Ti2": "6 O at 1.88 to 2.23 Å [TiO₆ octahedron, uneven bonds, angles 77 to 101°]", "Si": "4 O (1 at 1.59, 1 at 1.61 and 2 at 1.65 Å) [SiO₄ tetrahedron, angles 107 to 116°]", "O1": "2 Ti at 2.03 Å (102° apart) and 2 Ce at 2.43 Å", "O2": "2 Ti at 1.89 Å (95° apart) and 2 Ce at 2.68 and 2.95 Å", "O3": "1 Si at 1.59 Å and 1 Ce at 2.24 Å", "O4": "1 Si at 1.61 Å, 1 Ti at 2.23 Å (Si–O–Ti 155°) and 3 Ce (1 at 2.53 and 2 at 2.98 Å)", "O5": "3 Ti (1 at 1.89 and 2 at 1.99 Å)", "O6": "1 Si at 1.65 Å, 1 Ti at 1.97 Å (Si–O–Ti 123°) and 2 Ce at 2.63 and 2.80 Å", "O7": "1 Ti at 1.88 Å and 3 Ce (1 at 2.35, 1 at 2.60 and 1 at 2.61 Å)"}, "shortest_distances_of_other_pairs_Å": {"Ti–Ti": 2.78, "Ti–Si": 3.18, "Ce–Ti": 3.32, "Ce–Si": 3.52, "Ce–Ce": 3.69}, "lowest_mixture_of_other_formulas": [{"formula": "Ce2Ti4O11", "space_group": "C2/c", "share_of_atoms": 0.607, "formation_energy_eV_per_atom": -3.53, "structure_is_by_analogy": true}, {"formula": "Ce2Si2O7", "space_group": "P4_1", "share_of_atoms": 0.393, "formation_energy_eV_per_atom": -3.567}], "energy_above_that_mixture_meV_per_atom": 1}, "notes_on_the_results": {"notes": ["The lowest orders that were compared lie within 1 meV per magnetic atom of each other, so in this method the crystal would order only below about 10 K, if at all, unless other pairs of spins couple more strongly.", "Through its 10 O, Ce1 shares faces with 2 Ti, edges with 5 Ce, 2 Ti and 2 Si, and corners with 3 Ce, 2 Ti and 1 Si. Through its 8 O, Ce2 shares a face with 1 Ti, edges with 6 Ce and 2 Ti, and corners with 1 Ce, 2 Ti and 3 Si. Through its 6 O, Ti1 shares edges with 4 Ce and 2 Ti, and corners with 2 Ti (Ti–O–Ti 131°) and 2 Si. Through its 6 O, Ti2 shares faces with 3 Ce, an edge with 1 Ti, and corners with 4 Ce, 2 Ti (Ti–O–Ti 131°) and 1 Si. Through its 4 O, Si shares edges with 2 Ce, and corners with 4 Ce and 3 Ti.", "The relaxed crystal is itself among the listed phases, one from the Materials Project, and the Materials Project or the COD lists a sample in its space group.", "The magnetic order is undecided, since the lowest states are too close to rank with confidence.", "Occupations of the f and d shells' natural orbitals, out of 1 for each spin, with U = 1 eV on Ce and 1.4 eV on Ti: Ce1, majority 0.98, 0.03, 0.02 × 2, 0.01 × 3 and minority 0.02 × 2, 0.01 × 5; Ce2, majority 1.00, 0.02 × 2, 0.01 × 4 and minority 0.02 × 2, 0.01 × 5; Ti1, 0.31, 0.29, 0.17, 0.16 × 2 in both spins; Ti2, 0.31, 0.27, 0.18, 0.17, 0.16 in both spins.", "The band gap is indirect, from the zone-boundary point k = (0.5, 0.5, 0) to Γ. The least direct gap lies at Γ. Here k is in the reciprocal axes of the conventional cell."]}, "run_times": {"relaxation_and_ground_state": ["The learned potential PET-MAD, first guess at the structure, which DFT may not use (28 atoms): 13 s on 4 vCPUs (AMD EPYC).", "r²SCAN+U single point, 38 runs: from 30 s (28 atoms, 60 k-points, light settings) to 3.8 min (28 atoms, 36 k-points, spin-polarised) on 16 vCPUs (AMD EPYC), summing to 59 min.", "r²SCAN+U single point, 2 runs (28 atoms, 16 k-points, spin-polarised, light settings): 53 to 54 s each on 4 vCPUs (AMD EPYC).", "r²SCAN+U search for the lowest filling of the orbitals, 2 runs (28 atoms, 9 k-points, spin-polarised, light settings): 40 s to 8.4 min each on 4 vCPUs (AMD EPYC).", "r²SCAN+U relaxation (28 atoms, 120 k-points, spin-polarised, 12 steps): 10 min on 16 vCPUs (AMD EPYC).", "r²SCAN+U single point with band energies, 2 runs (28 atoms, 120 k-points, spin-polarised): 2.8 min (bands at 29 k-points) and 4.0 min (bands at 130 k-points) on 16 vCPUs (AMD EPYC).", "Together these used 21 vCPU-hours."]}}